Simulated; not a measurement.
{"formula": "AcCdIO6", "space_group": "P312", "property": "spin–orbit splittings at the band edges", "method": {"name": "r²SCAN with spin–orbit coupling", "program": "dft", "known_error": "In our tests on 11 semiconductors with no atom heavier than tellurium, r²SCAN's split-off energies were typically 5% under the measured ones (in Carrier and Wei, arXiv:cond-mat/0403409), while its gaps are usually too narrow, and its spin splittings have had only one test against measurement (Sakano et al., arXiv:1205.3005)."}, "notes": ["The bands, and so the gap, were made self-consistent with spin–orbit coupling, with no atom moved.", "Coordinates of k are in the reciprocal axes of the conventional cell.", "The remaining notes are on the crystal's structure and ground state.", "The gap in r²SCAN is typically 20 to 30% too narrow, by our tests."], "values": {"r²SCAN_gap_without_the_coupling_eV": 2.76, "r²SCAN_gap_with_the_coupling_eV": 2.72, "valence_top_at": "near k = (0.19, 0, 0)", "conduction_bottom_at": "Γ", "valence_spin_splitting_meV": 54, "conduction_spin_splitting_meV": 0, "conduction_spin_splitting_coefficient_α_eV_Å": "under 0.05"}, "structure": {"cell": {"a": 5.552, "c": 5.174}, "sites": [["Cd", "1a", 0, 0, 0], ["Ac", "1d", "1/3", "2/3", 0.5], ["I", "1e", "2/3", "1/3", 0], ["O", "6l", 0.3864, 0.0579, 0.7901]], "relaxed_in": "r²SCAN", "starting_structure": "a calculated one from the Alexandria database"}, "ground_state": {"method": "r²SCAN", "program": "dft", "energy_above_hull_meV_per_atom": 0, "magnetic_order": "none"}, "notes_on_the_results": {"notes": ["Without the coupling, neither edge is a threefold level that lies clear of the other bands, so no split-off energy is given.", "Spins at the valence edge: the band's two branches lie 54 meV apart. The edge is a valley away from the k-points at which time reversal makes them meet, so it has no linear coefficient. Of such points the band comes nearest to the edge at Γ, 62 meV lower, near which its branches part by 2αk, with α of 0.26 eV Å along [0 0 1] and next to nothing across it.", "Spins at the conduction edge: the band's two branches lie within 1 meV of each other. Near Γ they have no splitting that is linear in k, or one with a coefficient under 0.05 eV Å."]}, "run_times": {"this_property": ["r²SCAN+SOC single point with band energies (9 atoms, 80 k-points, with a search for the band edges over many further k-points): 28 s on 16 vCPUs (AMD EPYC)."]}}